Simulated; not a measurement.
{"formula": "MgHf2Pt3", "space_group": "Imma", "property": "electric field gradients and quadrupole couplings", "method": {"name": "r²SCAN", "program": "dft", "known_error": "These runs use's own PAW data, which differ from the ground state's."}, "notes": ["The gradients are for atoms at rest. Vzz is the tensor's principal value of largest size. A coupling is the size of eQVzz/h, for the isotope's tabulated quadrupole moment Q (Stone, IAEA, INDC(NDS)-0833, 2021). A site's number counts its element's sites in the structure's order.", "Spin–orbit coupling is left out, which can move the gradients at and beside Hf and Pt. In our tests it moved some heavy elements' by next to nothing, and Bi's in Bi₂Se₃ by over half."], "caution": "Some of these results are doubtful; see the notes after them.", "values": {"sites": {"Mg": {"Vzz_1e21_V_per_m2": -0.16, "asymmetry": 0.77, "isotope": "25Mg", "quadrupole_coupling_size_MHz": 0.762, "highest_NQR_line_MHz": 0.209}, "Hf1": {"Vzz_1e21_V_per_m2": 10.8, "asymmetry": 0.33, "isotope": "177Hf", "quadrupole_coupling_size_MHz": 880, "highest_NQR_line_MHz": 186}, "Hf2": {"Vzz_1e21_V_per_m2": -12.4, "asymmetry": 0.26, "isotope": "177Hf", "quadrupole_coupling_size_MHz": 1012, "highest_NQR_line_MHz": 215}, "Pt1": {"Vzz_1e21_V_per_m2": 4.66, "asymmetry": 0.89, "Vzz_axis": "at 67° to its shortest bond (to Hf)"}, "Pt2": {"Vzz_1e21_V_per_m2": -9.31, "asymmetry": 0.19, "Vzz_axis": "at 59° to its shortest bond (to Hf)"}}}, "structure": {"cell": {"a": 4.615, "b": 6.763, "c": 13.796}, "sites": [["Mg", "4e", 0, 0.25, 0.1761], ["Hf", "4e", 0, 0.25, 0.4889], ["Hf", "4e", 0, 0.25, 0.8347], ["Pt", "4a", 0, 0, 0], ["Pt", "8h", 0, 0.0291, 0.6574]], "relaxed_in": "r²SCAN", "starting_structure": "a calculated one from the Alexandria database"}, "ground_state": {"method": "r²SCAN", "program": "dft", "energy_above_hull_meV_per_atom": 78, "magnetic_order": "none"}, "notes_on_the_results": {"notes": ["At Pt1, a coarser mesh of k-points changes the gradient by 15%.", "By Löwdin's projections in the DFT code, Pt1's d orbitals hold 9.00 electrons, and dxy + dx²−y² − (dxz + dyz)/2 − dz² is −0.04, with z along the axis of Vzz; Pt2's d orbitals hold 9.02 electrons, and dxy + dx²−y² − (dxz + dyz)/2 − dz² is +0.02, with z along the axis of Vzz. These counts move charge from anions to cations, so they compare only between sites with like neighbours, and to about 0.03 electron. A positive imbalance makes Vzz more positive, but uneven p orbitals, which aren't counted, often outweigh it.", "The gradient at Pt1 and Pt2 is what is left of large parts that cancel.", "At Mg, Hf1 and Hf2, a coarser mesh of k-points may change the gradient by up to a quarter, or by 0.04 × 10²¹ V/m² where it is small.", "We haven't compared a gradient at Pt1 and Pt2 with measurement, so the known error doesn't cover it.", "Where the asymmetry is near 1, Vzz's sign and axis say little."]}, "run_times": {"this_property": ["r²SCAN single point with electric field gradients (12 atoms, 960 k-points): 2.6 min on 4 vCPUs (Intel Xeon).", "r²SCAN single point with electric field gradients on a coarser k-mesh as a check (12 atoms, 432 k-points): 1.7 min on 4 vCPUs (Intel Xeon).", "r²SCAN single point (12 atoms, 432 k-points): 18 s on 16 vCPUs (Intel Xeon).", "Together these used 22 vCPU-minutes."]}}